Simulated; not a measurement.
{"formula": "MgGeIrO6", "space_group": "P-31c", "property": "band gap and magnetic moments under pressure", "method": {"name": "r²SCAN, from cells of slightly less and more volume with the shape and atoms relaxed, at 0 K", "program": "dft", "known_error": "In our tests of r²SCAN on nine mostly stiff crystals without moments, the gap's dE/d ln V was on average 1.0 eV from the measured one and its dE/dP 7 meV per GPa, though a soft crystal's error per GPa can be many times that, and those tests say nothing of a magnet's slopes."}, "notes": ["The slopes leave out spin–orbit coupling, which can change them.", "The remaining notes are on the crystal's structure and ground state.", "The magnetic orders were compared without spin–orbit coupling, which is strong on Ir, and can change which is lowest.", "r²SCAN can choose the wrong magnetic order, or give one to a crystal that really has none."], "caution": "The crystal's structure or ground state is in some doubt; see the notes after the results.", "values": {"gap_slope_with_pressure_meV_per_GPa": -9.5, "gap_slope_with_log_volume_eV": 1.23, "least_direct_gap_slope_with_log_volume_eV": 1.06, "log_moment_slope_with_log_volume": 0.32, "hydrostatic_bulk_modulus_GPa": 130}, "structure": {"cell": {"a": 4.978, "c": 8.902}, "sites": [["Mg", "2b", 0, 0, 0], ["Ge", "2c", "1/3", "2/3", 0.25], ["Ir", "2d", "2/3", "1/3", 0.25], ["O", "12i", 0.0056, 0.3561, 0.1352]], "relaxed_in": "r²SCAN", "starting_structure": "a calculated one from the Alexandria database"}, "ground_state": {"method": "r²SCAN", "program": "dft", "energy_above_hull_meV_per_atom": 70, "band_gap_eV": 0.45, "band_gap_with_spin_orbit_eV": 0.43, "magnetic_order": "antiferromagnetic", "kind_of_order_is_decided_in_this_method": false}, "notes_on_the_results": {"notes": ["With 2% less and more volume (steps of 0.02 in ln V), and the shape and atoms relaxed, in the same magnetic order, the pressure changes by +2.74 and −2.46 GPa, which is a bulk modulus of 130 GPa. Each 1% of volume changes a by 0.18% and c by 0.65%.", "The r²SCAN gap changes by −25 meV when squeezed and by +24 meV when stretched, so dE/d ln V is 1.23 eV and dE/dP is −9.5 meV per GPa.", "The least direct gap changes by −22 meV when squeezed and by +20 meV when stretched, so its dE/d ln V is 1.06 eV and its dE/dP is −8.1 meV per GPa.", "The integral of the spin density's size, which is 0.30 μB per atom, changes by −0.66% when squeezed and by +0.62% when stretched, so d ln m/d ln V is 0.32.", "The remaining notes are on the crystal's structure and ground state.", "The magnetic order is undecided, since the states that were compared may fill their orbitals differently.", "Without a U, the gap in r²SCAN of a compound with moments on an open d shell can be several times too narrow."]}, "run_times": {"this_property": ["r²SCAN relaxation in a fixed cell, 7 runs (36 atoms, 108 k-points, spin-polarised): from 34 s (3 steps) to 61 s (6 steps) on 16 vCPUs (AMD EPYC), summing to 5.5 min.", "r²SCAN single point with band energies, 3 runs (36 atoms, 108 k-points, bands at 57 k-points, spin-polarised): 47 to 48 s each on 16 vCPUs (AMD EPYC), summing to 2.4 min.", "Together these used 2.1 vCPU-hours."]}}